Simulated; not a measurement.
{"formula": "Nb2VSn", "space_group": "P4_2/mmc", "property": "orbital make-up of the electronic states", "method": {"name": "r²SCAN, with Löwdin's projections of the states", "program": "our DFT code", "known_error": "In our tests on 61 crystals, our DFT code and VASP agreed within 0.05 eV on a centre and 1 point on a share nine times in ten, but another choice of orbitals often changes a share by 10 to 60% of itself, and typically moves a centre by 0.1 eV, or by 0.3 for an early metal's d and 0.7 for a metal's p."}, "notes": ["Our DFT code projects the states on free atoms' orbitals, made orthogonal by Löwdin's method, and our own script averages over energy, so counts and shares are approximate.", "A shell's centre is the mean energy of the middle 80% of its filled states, over all its element's atoms, and its marks are the means around their 10% and 90% points. Its count includes its share of the bonds, so a formally empty shell has one too.", "Energies are from the Fermi level, and states are counted down to −17 eV. A shell may have gaps between its marks, so its centre is a mean and needn't be a level. Weight in a distant band can pull a mark far out, and the centre too.", "Densities of states are of both spins, and are converged to about 5%, except beside narrow peaks and in dips. Those at the Fermi level are averaged over about 0.1 eV, so beside a steep edge they take in its tail.", "The rest of the states lies in shells that aren't named, such as most elements' outer s, or in no orbital, as between the atoms. Most metals' empty p shells aren't projected on, so their neighbours' counts and shares take in part of that weight.", "These states are calculated without spin–orbit coupling, which would split Sn 5p.", "The remaining notes are on the crystal's structure and ground state.", "r²SCAN can give a metal moments that are too large, or that the real one lacks, and can choose the wrong order."], "structure": {"cell": {"a": 5.23, "c": 5.22}, "sites": [["Nb", "4j", 0.2475, 0, 0], ["V", "2f", 0.5, 0.5, 0.25], ["Sn", "2c", 0, 0.5, 0]], "relaxed_in": "r²SCAN", "starting_structure": "a calculated one from the Open Quantum Materials Database"}, "values": {"filled_shells": {"Nb 4d": {"electrons_per_atom": 4.4, "centre_eV": -1.95, "lower_mark_eV": -4.4, "upper_mark_eV": -0.3}, "V 3d": {"electrons_per_atom": 3.9, "centre_eV": -1.29, "lower_mark_eV": -3.0, "upper_mark_eV": -0.3}, "Sn 5s": {"electrons_per_atom": 1.2, "centre_eV": -8.43, "lower_mark_eV": -9.1, "upper_mark_eV": -5.9}, "Sn 5p": {"electrons_per_atom": 3.0, "centre_eV": -3.27, "lower_mark_eV": -4.8, "upper_mark_eV": -1.2}}, "states_at_the_fermi_level_per_eV_per_atom": 1.31, "mean_states_per_eV_per_atom_in_ranges_from_the_fermi_level": {"−1.5 to 0 eV": 1.09, "−0.3 to 0 eV": 1.19, "0 to 0.3 eV": 0.87, "0 to 1.5 eV": 0.61}, "shares_at_the_fermi_level_percent": {"Nb 4d": 59, "V 3d": 29, "Sn 5p": 4, "the rest": 7}, "states_at_the_fermi_level_per_eV_per_atom_of_its_element": {"Nb 4d": 1.56, "V 3d": 1.51, "Sn 5s": 0.024, "Sn 5p": 0.23}}, "ground_state": {"method": "r²SCAN", "program": "our DFT code", "energy_above_hull_meV_per_atom": 44, "magnetic_order": "antiferromagnetic"}, "notes_on_the_results": {"notes": ["Within 1.5 eV of the Fermi level the density of states, per eV and atom and averaged over about 0.1 eV, is highest (1.35) at −0.75 eV. It stays above half of that from −2.28 to +0.18 eV, which reaches beyond those 1.5 eV. Within 1.5 eV of the Fermi level it is lowest (0.34) at +0.40 eV."]}, "run_times": {"this_property": ["Our DFT code, r²SCAN single point with density of states (16 atoms, 175 k-points, 1,053-point k-mesh for the density of states, spin-polarised): 45 s on 16 vCPUs (Intel Xeon)."]}}